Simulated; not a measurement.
{"formula": "Sr3Sn5S12", "space_group": "Ia-3d", "property": "vacancy", "of": {"defect": "Sn vacancy", "site": ["Sn", "16a", 0, 0, 0], "charge": 0}, "method": {"name": "r²SCAN+rVV10 supercell, relaxed in a fixed cell", "program": "dft", "known_error": "In 25 pure metals the vacancy's energy was 0.3 eV from the measured one on average and up to 1.1 eV off; no alloy or metallic compound was checked, and of magnetic compounds only two oxides, whose O vacancies were 0.3 and 0.9 eV too high."}, "notes": ["It is in a supercell of 80 atoms that repeats every 13.9 Å.", "In the compound the chemical potential of Sn is at most its element's, and wherever it is lower, the vacancy costs less by as much.", "An element's sites are numbered in the order in which the structure lists them.", "The values leave out spin–orbit coupling."], "structure": {"cell": {"a": 16.049}, "sites": [["Sr", "24c", 0.125, 0, 0.25], ["Sn", "16a", 0, 0, 0], ["Sn", "24d", 0.375, 0, 0.25], ["S", "96h", 0.0284, 0.0613, 0.6522]], "relaxed_in": "r²SCAN+rVV10", "starting_structure": "a calculated one from the Alexandria database"}, "values": {"formation_energy_with_its_atom_put_in_its_element_eV": 1.81, "the_same_with_no_atom_moved_eV": 3.13, "element_as": "grey Sn (space group Fd-3m)", "change_of_net_moment_muB": 0.0}, "ground_state": {"method": "r²SCAN+rVV10", "program": "dft", "energy_above_hull_meV_per_atom": 60, "magnetic_order": "none"}, "notes_on_the_results": {"notes": ["Of the sites that DFT relaxed, the cheapest is Sn1. The energy with no atom moved is rough, since it adds the gain by relaxing as found on the relaxation's coarser k-points.", "Relaxing moves the nearest atoms: 6 S by 0.05 Å inwards.", "The final run's finer k-points raised the vacancy's energy by 0.39 eV, which is included. The vacancy is set against the supercell relaxed without it, which lies 0.05 eV under the undistorted crystal. A learned potential (PET-OMat) gave DFT its first guesses, and found no other low minimum by pushing the atoms around this vacancy. Also relaxed: Sn2 from its first guess, 0.23 eV higher (its largest move is Sr's 0.18 Å); Sn2 from a pushed guess, 0.67 eV higher (its largest move is S's 2.04 Å and its shortest new contact is S–S at 2.05 Å). That comparison is only on the relaxation's coarser k-points.", "The remaining notes are on the crystal's structure and ground state.", "The ground state's Fermi level lies about 0.7 eV above a gap of about 0.9 eV, with 8 electrons between them for every 80 atoms."]}, "run_times": {"this_property": ["The learned potential PET-OMat, relaxations of a supercell with a vacancy (79 atoms, 2 defect positions): 48 s on 16 vCPUs (AMD EPYC).", "r²SCAN+rVV10 relaxation in a fixed cell, 5 runs (2×2×2 k-mesh): from 31 s (80 atoms, 7 steps) to 5.5 min (79 atoms, 12 steps) on 16 vCPUs, summing to 8.5 min.", "r²SCAN+rVV10 single point, 12 runs: from 13 s (79 atoms, 2×2×2 k-mesh) to 12 min (79 atoms, 3×3×3 k-mesh, spin-polarised) on 16 vCPUs, summing to 25 min.", "Together these used 9.1 vCPU-hours.", "Its runs, timed or not, include those on the perfect crystal, but not any shared ones behind its element's energy."]}}